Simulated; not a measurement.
{"formula": "MgIn2Se4", "space_group": "I-42m", "property": "spin–orbit splittings at the band edges", "method": {"name": "r²SCAN with spin–orbit coupling", "program": "dft", "known_error": "In our tests on 11 semiconductors with no atom heavier than tellurium, r²SCAN's split-off energies were typically 5% under the measured ones (in Carrier and Wei, arXiv:cond-mat/0403409), while its gaps are usually too narrow, and its spin splittings have had only one test against measurement (Sakano et al., arXiv:1205.3005)."}, "notes": ["The bands, and so the gap, were made self-consistent with spin–orbit coupling, with no atom moved.", "The remaining notes are on the crystal's structure and ground state.", "The gap in r²SCAN+rVV10 is typically 20 to 30% too narrow, by our tests."], "caution": "The crystal's structure or ground state is in some doubt; see the notes after the results.", "values": {"r²SCAN_gap_without_the_coupling_eV": 1.57, "r²SCAN_gap_with_the_coupling_eV": 1.45, "valence_top_at": "Γ", "conduction_bottom_at": "Γ", "valence_split_off_energy_eV": 0.36, "valence_spin_splitting_meV": 0, "valence_spin_splitting_coefficient_α_eV_Å": 0.07, "conduction_spin_splitting_meV": 0, "conduction_spin_splitting_coefficient_α_eV_Å": 0.07}, "structure": {"cell": {"a": 5.779, "c": 11.755}, "sites": [["Mg", "2a", 0, 0, 0], ["In", "4d", 0, 0.5, 0.25], ["Se", "8i", 0.2307, 0.2307, 0.3861]], "relaxed_in": "r²SCAN+rVV10", "starting_structure": "a calculated one from the Alexandria database"}, "ground_state": {"method": "r²SCAN+rVV10", "program": "dft", "energy_above_hull_meV_per_atom": 13, "magnetic_order": "none"}, "notes_on_the_results": {"notes": ["Without the coupling, the valence edge at Γ has three levels within 283 meV. With it, the second pair of levels there lies 134 meV lower than the first, and the third 510 meV lower. That fits one threefold level which the crystal field has split, with a split-off energy of 360 meV, though the levels' orbitals weren't examined.", "Without the coupling, the conduction edge isn't a threefold level that lies clear of the other bands, so it gets no split-off energy.", "Spins at the valence edge: the band's two branches lie within 1 meV of each other. Near Γ they part by 2αk, with a linear coefficient α of 0.07 eV Å across [0 0 1] and next to nothing along it. The two branches carry next to no spin.", "Spins at the conduction edge: the band's two branches lie within 1 meV of each other. Near Γ they part by 2αk, with a linear coefficient α of 0.07 eV Å across [0 0 1] and next to nothing along it. The spins turn the opposite way to k as k goes round the point, in Dresselhaus's pattern. Their component along any one axis makes up at most 50% of their squared length, with each direction of k weighted by its splitting squared. Rashba's pattern makes up 0% of the spins' squared length, with the same weights.", "The remaining notes are on the crystal's structure and ground state.", "The crystal lies 13 meV per atom above another structure of this formula, one from the Materials Project in space group P-1."]}, "run_times": {"this_property": ["r²SCAN single point, 2 runs (7 atoms): 10 s (75 k-points) and 19 s (200 k-points) on 4 vCPUs (Intel Xeon).", "r²SCAN single point with band energies, 2 runs (7 atoms, 75 k-points): 11 s (bands at 3 k-points) and 24 s (bands at 49 k-points) on 4 vCPUs (Intel Xeon).", "r²SCAN+SOC single point with band energies (7 atoms, 75 k-points, with a search for the band edges over many further k-points): 36 s on 16 vCPUs (Intel Xeon).", "Together these used 14 vCPU-minutes."]}}